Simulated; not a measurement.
{"formula": "C12H6O3", "space_group": "C2/c", "property": "Bader charges", "method": {"name": "r²SCAN+rVV10, with Bader's analysis of the density", "program": "our DFT code", "known_error": "In our tests on over 100 crystals, our DFT code's and VASP's mean charges of an element differed by 0.01 e in the median, and by about 0.3 e at most, in perchlorates, where our DFT code's match a calculation with all the electrons."}, "notes": ["Sites are numbered by element in the order of the structure's list, and are given only where an element's atoms differ by 0.05 e or more.", "A Bader charge is not an oxidation state: in a salt it's usually smaller, and in an alloy it also counts how the atoms share the space.", "Our own script averages the atoms' charges, and gives any maximum of the density on a bond between two like atoms of a non-metal or metalloid to those atoms.", "The remaining notes are on the crystal's structure and ground state.", "In a crystal of molecules, the gap in r²SCAN+rVV10 was typically 35 to 45% narrower than by G₀W₀ in our tests."], "values": {"mean_charges_e": {"C": 0.23, "H": 0.11, "O": -1.15}, "charges_of_unlike_sites_e": {"C1": 0.04, "C2": 0.02, "C3": 0.44, "C4": 0.03, "C5": 0.44, "C6": 0.43}, "mean_basin_volumes_Å3": {"C": 9.9, "H": 6.2, "O": 14.5}}, "structure": {"cell": {"a": 15.003, "b": 8.669, "c": 6.915, "beta": 116.89}, "sites": [["C", "8f", 0.0506, 0.0089, 0.2646], ["C", "8f", 0.0508, 0.2968, 0.2638], ["C", "8f", 0.0771, 0.4478, 0.271], ["C", "8f", 0.1013, 0.153, 0.278], ["C", "8f", 0.1168, 0.1044, 0.7835], ["C", "8f", 0.1942, 0.1151, 0.304], ["H", "8f", 0.1133, 0.2283, 0.7847], ["H", "8f", 0.1441, 0.5047, 0.2881], ["H", "8f", 0.2416, 0.3181, 0.6757], ["O", "4e", 0, 0.5404, 0.25], ["O", "8f", 0.2045, 0.0413, 0.808]], "relaxed_in": "r²SCAN+rVV10", "starting_structure": "a measured one from the Crystallography Open Database"}, "ground_state": {"method": "r²SCAN+rVV10", "program": "our DFT code", "energy_above_hull_meV_per_atom": 368, "magnetic_order": "none"}, "notes_on_the_results": {"notes": ["The remaining notes are on the crystal's structure and ground state.", "Its volume ends 6% smaller than in the measured structure from which it began. The calculation leaves out thermal and zero-point expansion."]}, "run_times": {"this_property": ["Our DFT code, r²SCAN+rVV10 single point with Bader charges (42 atoms, 126 k-points): 28 s on 16 vCPUs (AMD EPYC)."]}}